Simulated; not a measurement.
{"title": "A matched pair for the selective deposition of HfO₂: Hf(MeCp)₂Me₂, with no inhibitor, on oxidised TiN and on SiO₂", "precursor": "Hf(MeCp)₂Me₂ [dimethylbis(methylcyclopentadienyl)hafnium]", "series": ["Selective deposition: Hf(MeCp)₂Me₂ [dimethylbis(methylcyclopentadienyl)hafnium], with no inhibitor, on two surfaces. The first is each member in turn, and the second is amorphous SiO₂ with 4.1 OH per nm²", "Selective deposition: each precursor, with no inhibitor, on two surfaces. The first is TiN(111), with a full layer of O in the places of the next N, and H on one O in three, and the second is amorphous SiO₂ with 4.1 OH per nm²"], "method": "Plane-wave PAW DFT, on periodic slabs. Learned potentials quenched any glass and proposed the poses and paths, and r²SCAN+rVV10 refined the lowest, so it gives the structures, bond lengths and charges. The other functionals' energies are single points on those structures, with hybrids only where the slab has a gap. A lower pose or path may exist, and only a few sorts of first reaction were searched.", "known_errors": "Such calculations failed our test of whether they predict a measured selectivity. A kinetic rule, which we fixed beforehand, turned their energies into a call of growth on one surface, on the other, or with no selectivity. It was right for 22 of 50 published cases (44%), where always saying “no selectivity” is right for 25. Of the 25 selective cases it got 6 and had 3 backwards, and it called 9 of the other 25 selective. Where all the functionals agreed it was right for 19 of 38. On 24 further cases it got 11, as does that same guess. This tests the slabs, the energies and that rule together, and says nothing of any one energy's accuracy. The simpler comparisons of rates that are given here weren't tested themselves, and neither they nor the methods' agreement should be read as a forecast of whether or where a film grows. Each surface is one small, ideal patch, which is taken to stay as it is. A rate is that of the most reactive site that was found, however scarce, so a face with few such sites can seem as reactive as one with many. Steps, grain boundaries, dirt, later reactions, the precursor's decomposition in the gas and the growth of nuclei are left out, so a ratio of first steps' rates isn't a film's selectivity. This method's transition states missed our check against measurements: r²SCAN+rVV10 put 18 of 19, mostly of small molecules on silicon and metals, lower against the gas than experiments do, and was off by 0.38 eV on average (76% of their mean size, or 3.7 decades in a rate at 250 °C), and rev-vdW-DF2 by 0.30 eV (59%). A second check judged r²SCAN+rVV10's mean errors by pass marks that we fixed beforehand. Its measurements are mostly of small molecules, and its desorptions mostly of weakly bound ones, near 200 K. The 55 free-energy barriers to desorption from metals were 22% off, mostly too high, which passes, but is no better than guessing one value for all (rev-vdW-DF2 was 30% off, mostly too low, and misses). Without Au and Ag r²SCAN+rVV10's error is 32%, which would miss. The 31 on bare oxides and graphite were 18% off, which passes (rev-vdW-DF2 was 29% off, and misses). The 20 prefactors of desorption were 1.5 decades off, mostly too high, which only just passes, but is no better than guessing one value for all. The 16 free-energy barriers to a first reaction on metals were 26% off, mostly too low, which misses (rev-vdW-DF2 was 26% off, mostly too low, and misses). The 14 free-energy barriers to a layer's decomposition on metals were 51% off, mostly too high, which misses, and is no better than guessing one value for all (rev-vdW-DF2 was 50% off, and misses). The worst was four times too high, in a perfect layer that left its fragments no free site, and 3 more layers gave no value. The 10 chances that a precursor reacts at a collision were 4.2 decades off, too high in 8, which misses, and is no better than guessing one value for all (rev-vdW-DF2 was 4.0 decades off, too high in 8, and misses). About half of those references are our estimates from the dose that saturates a face, whereas the calculation is for its best site. The 12 chances that H₂ or CH₄ reacts at a collision with a metal were 1.6 decades off, too high in 12, which passes (rev-vdW-DF2 was 1.0 decades off, too high in 10, and passes). The 43 full layers' densities were 27% off, which misses. On metals the outcome was right for 42 of 43 molecules that react on heating, and 18 of 27 that leave whole, which misses. Another 5 of its slowest cases hadn't ended. No rate was checked for a precursor of Mo, Ru or Hf, on a native oxide, or for any precursor on a layer. Our oxidised TiN ends in a closed, ordered layer, in which each O is bonded to three Ti, with no terminal OH or open Ti. In r²SCAN+rVV10 at 250 °C, eight inhibitors reacted 3 to 26 decades more slowly on it than on our amorphous TiO₂, so a real, disordered oxide on TiN may be far more reactive. The SiO₂ slab isn't in its lowest form. The values here count from the slab as it was prepared, unless they say otherwise.", "definitions": "Energies are electronic ones, in eV, with no zero-point term. A binding energy, a top and a reaction energy count from the surface and the molecule apart, and are negative where they lie lower. A reaction's top is its highest saddle, or what stands in for one, and its products may lie higher still. Its barrier is that top above the whole molecule's bound state, as it's given. No barrier was searched between that state and the gas or a path's start, so the desorption barrier is taken as the binding's size. A reaction's values are those of the site where its path was followed, and its product may lie lower at another. A table of the fastest reaction's rates takes each method's own fastest at each temperature. A star marks what is bound to the surface, and ·H a molecule or ligand that has taken up a hydrogen.", "rates": {"about": "Rates are by transition-state theory, from each named method's energies on r²SCAN+rVV10's structures, with a value for each temperature. The spread is the range of the methods' logarithms. rev-vdW-DF2 and optB88-vdW are close kin, so their agreement shows little. Gases are ideal, with their translation, rigid rotation, symmetry number and spin. Calculated vibrations are r²SCAN+rVV10's harmonic ones, of the whole molecule and of the surface's light atoms that it engages. A small imaginary one counts as real, and any under 50 cm⁻¹ is raised to that. Estimated vibrations come from a rule of ours, which turns a gas's rigid motions into soft vibrations and is fitted to calculated ones, so their prefactors are only typical ones. On 919 calculated states, most of them outside that fit, it misses the free energy's thermal part by 12% on average (about 13-fold in a rate at 280 °C), and by far more with bulky ligands, so it's shifted to match a like calculated state where there is one. Every site is taken to cover 0.2 nm², to match the calculated one, to ignore its neighbours and to trap each molecule that strikes it while it's empty. Desorption follows from that by detailed balance. “At once” marks a constant over kT/h, about 10¹³ s⁻¹, where this theory fails and no spread is given. A reaction's rate is how fast an unreacted site is converted for good, if that were its only reaction. A product can fall back until its by-product leaves, or until a further step uses it up, which is assumed to take a second. Only the time that a site spends unreacted is counted, so a rate can exceed that step's. The rate includes the wait for a molecule, so it can't exceed the collisions, and methods that all reach that limit may still differ on the barrier. Tunnelling, other conformers and a weakly bound molecule's free gliding are left out, so the spread isn't the whole error. These are single steps on an ideal face, and not rates of growth.", "celsius": [150, 250, 350], "pressures_Pa": {"precursor": 10}}, "surfaces": {"oxidised TiN": {"is": "TiN(111), with a full layer of O in the places of the next N, and H on one O in three", "note": "The full, ordered layer is an idealised ending.", "work_function_eV": {"r²SCAN+rVV10": 3.53}}, "SiO₂": {"is": "amorphous SiO₂ with 4.1 OH per nm²", "note": "This is one patch of 1.5 nm² of one glass, whose sites differ from each other and from other patches'. It has strained small rings, and hollows about 5 Å deep.", "slab's_band_edges_from_the_vacuum_eV": {"r²SCAN+rVV10": {"highest_filled": -8.15, "lowest_empty": -1.93}, "HSE06-D3(BJ)": {"highest_filled": -9.09, "lowest_empty": -1.75}}}}, "comparison": {"about": "These are calculated steps on ideal slabs, and no forecast of whether or where a film grows, even where the methods agree. A rule that we built on such steps called 22 of 50 published cases of selective deposition rightly (44%), where always saying “no selectivity” gets 25. What follows comes from the same states as the rates above. The precursor's uptake is how often an empty site gains it for at least a second. Where the bound molecule stays that long, every collision is assumed to count, less any that a calculated saddle before that state turns back. Otherwise it's the collisions times the chance of its likeliest reaction that leaves its central atom there. It has a range where a product can fall back or carry that atom off, or where the whole molecule, if it ignored its neighbours, would fill most sites but leaves within a second, as the further step that uses that state up takes a second or no time. Where r²SCAN+rVV10 has a by-product leave within that second, its calculated exit is the further step, and gives no range.", "log10_of_the_precursor's_uptake_on_oxidised TiN_over_that_on_SiO₂": {"r²SCAN+rVV10": [-0.5, -0.3, -0.1], "rev-vdW-DF2": [-1.3, -0.9, -0.6], "optB88-vdW": [-0.4, -1.1, -1.4], "spread": [0.9, 0.8, 1.3]}, "at_250_C": "By r²SCAN+rVV10, on oxidised TiN the precursor is taken up by reacting (O–H* + Hf(MeCp)₂Me₂ → O–Hf(MeCp)₂Me* + CH₄), at about 10^2 s⁻¹. On oxidised TiN part of that reaction's way has no calculated top, so the rate may be too high. On SiO₂ the precursor is taken up by reacting (O–H* + Hf(MeCp)₂Me₂ → O–Hf(MeCp)₂Me* + CH₄), at about 10^2 s⁻¹. Its calculated uptake is within tenfold on the two by r²SCAN+rVV10 and rev-vdW-DF2, but at least tenfold faster on SiO₂ by optB88-vdW. It's over 1 s⁻¹ on both by all 3 methods."}, "run_times": {"about": "Measured hours of all the calculations that this pair draws on, most of which other records share. A card is a GPU.", "programs": ["dft", "dft", "PET-MAD-S 1.6.0", "dft-python", "simple-dftd3 1.7"], "r²SCAN+rVV10": {"core_hours": 2662.17, "card_hours": 0.21}, "rev-vdW-DF2": {"core_hours": 63.47}, "optB88-vdW": {"core_hours": 86.71}, "HSE06-D3(BJ)": {"core_hours": 1.34, "card_hours": 0.05}, "ωB97M-V": {"core_hours": 5.69, "card_hours": 0.12}, "searches, and other runs": {"core_hours": 790.89, "card_hours": 0.08}}}